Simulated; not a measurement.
{"kind": "the pinning of a ferroelectric domain wall by a point defect", "material": "Hf₀.₅Zr₀.₅O₂ (ordered, in planes that alternate along c)", "phase": "the polar orthorhombic phase (Pca2₁), with its long axis a, its polar and spacer layers of oxygen stacked along b, and its polar axis c. Its non-polar parent is taken as the cubic fluorite", "condition": "on its own relaxed lattice", "wall": "180° wall on (010), with the tetragonal pattern kept and the polar layers in register", "domains": "B is A under the operation (−a,b,−c) about a cation's site of the cubic fluorite. The tetragonal pattern is the oxygen columns' alternating shift along a.", "route": "As the wall moves, each oxygen stays within its own tetrahedron of cations.", "defect": "Gd in place of Hf, with a charge of −1", "site": "at (0, 0, 0) of the non-polar parent's cell", "method": "Plane-wave PAW DFT at 0 K, with no applied field and no zero-point energy, in our DFT code, whose builds are named with the runs below. The main method is r²SCAN+rVV10, on whose forces the structures were relaxed. The periodic cell has 216 sites and two walls, and is 45 Å long. Its vectors are held at the clean cell's, midway through a step. The defect repeats every 7.3 Å along the wall, one to 53 Å², and every energy is for that area. A uniform background balances its charge, with no correction. Its images make a charged sheet, whose field can attract a wall that is more polarisable than a domain. One wall was put at 4 places, 5.0 Å apart. At each, the defect began on its own site, wherever the switching had carried that, and its diffusion wasn't searched. Deep in a domain the defect lies 13.9 Å or more from either wall. Each time DFT relaxed it, the learned potential PET-MAD then relaxed 11 shaken copies, and DFT tried the lowest other forms that it found, and those from the wall's other places, if any. PET-MAD also relaxed up to 10 starts each time with one nearby oxygen moved by about 1 Å. DFT tried up to three low forms from those, and any like forms from the other places, short of a hop, which lowered 1 of the 6 structures, by up to 0.11 eV. A wall's stated distance leaves out any slide or lean of under a fifth of a step. At its lowest place, the host's moves and any empty site count from a clean cell whose wall lies only about there, which can shift them by 0.1 Å or more. A climbing elastic band joins each place to the next. It began on the clean wall's path, and on another too where PET-MAD found a lower one from other orders of the moving rows. The values in r²SCAN, PBEsol, LDA and HSE06 are single points on the main method's structures, stretched to each one's own lattice, which tend to agree better than separate relaxations would. At this wall the LDA can favour the form halfway through a step, where it usually has no point. So its barriers, which count from a band's ends, can lie far under its highest climbs, as they did by 21 to 69% in three alloys that are rich in Zr. Our DFT code's energies are on a shifted 2×2×1 k-mesh, at a cutoff of 540 eV (510 in HSE06). Its search for lower electronic states was on for each of those points, which were closed shells, without spin. Gd's 4f shell is held in the core, as in a 3+ ion.", "numerical_checks": "For 55 cases in AlN, GaN and ZnO, a cell of 1.5 or 2 times the area, with longer columns, changed 54 bindings by 0.012 eV on average (7% of their mean size, and 0.15 eV at most, though some under 0.04 eV rose by half or more), and one by 0.22 eV, or 46% (GaN's N vacancy with a charge of +3, which took another form in the wider cell). But the barrier through the defect, less the clean wall's, fell in 46 of the 47 that have one, on average by about 100% of its mean size, and in nine enough to change its sign. For three defects in PbTiO₃, at 2.25 times the area, those two changes were 27% and 87%. For six at HfO₂'s Pbca wall, at twice the area, they were 7% and 104%, and for a charged vacancy the second changed sign. At another of HfO₂'s (010) walls three bindings fell by 8 to 38%, most for a charged vacancy that had held the wall partway through a step. So barriers, and such bindings, hold only for the cell that is named. Other walls of fluorites, and the niobates, hadn't been compared so. In 16 cases VASP's bindings on the same structures differed by 4% on average. Three times as many shaken copies changed none of 15 defects in AlN, HfO₂ and PbTiO₃ by over 1 meV, but shakes can miss a lower form altogether. Only fluorites can have had such starts, and the method says if they did. ", "series": ["The 180° wall on (010), with the tetragonal pattern kept and the polar layers in register, moving so that each oxygen stays within its own tetrahedron of cations, in Hf₀.₅Zr₀.₅O₂ (ordered, in planes that alternate along c), on its own relaxed lattice, with a defect at (0, 0, 0) of the non-polar parent's cell, in a supercell of 216 sites, changing the defect", "The 180° wall on (010), with the tetragonal pattern kept and the polar layers in register, moving so that each oxygen stays within its own tetrahedron of cations, with Gd in place of a cation, with a charge of −1, at (0, 0, 0) of the non-polar parent's cell, in a supercell of 216 sites, changing the crystal"], "lab_check": "No measured wall energy, barrier or binding energy was found for HfO₂ or ZrO₂, so these values are unchecked. Of the first twelve 180° walls calculated in Hf₀.₅Zr₀.₅O₂, the main method's lowest is the one that is locally Pbca, which is the one that has been imaged (PMC8814215). That is a weak test, since earlier calculations agree. A preprint's line scans find more La at two of HfO₂'s walls than in the domains (arXiv:2603.15041), and our mark, set beforehand, was that La paired with a vacancy binds by over 0.05 eV at more than half of the walls. It does so at four of the six that were calculated, one of them by only 0.07 eV, and the other two give no binding, since the vacancy hops. That too is weak, as it tests only a sign, and our rule for telling a hop was settled after those runs.", "doubts": ["Some of these results are doubtful; see the notes after them."], "frame": "The wall lies in the xy plane, with the domain A above it and B below, and a step moves it upwards, so that B grows. From the non-polar parent, A's cations are shifted against its anions towards +x, and B's towards −x, and at a 90° wall both towards +z as well. A row is a line of atoms along x.", "meanings": "The binding energy is how far the lowest of the wall's places lies below the defect deep in the domain that it prefers. It's about zero or negative for a defect that repels the wall. The highest climb is the largest rise from any place to a later one as the wall passes, where steps beyond those calculated are taken to have the clean barrier.", "binding_energy_eV": {"r²SCAN+rVV10": 0.146, "r²SCAN": 0.093, "PBEsol": 0.164, "LDA": 0.29, "HSE06": 0.124}, "energy_deep_in_B_less_that_deep_in_A_eV": {"r²SCAN+rVV10": 0.0, "r²SCAN": 0.0, "PBEsol": 0.0, "LDA": 0.0, "HSE06": -0.001}, "clean_wall's_barrier_eV": {"r²SCAN+rVV10": 0.141, "r²SCAN": 0.158, "PBEsol": 0.127, "LDA": 0.08, "HSE06": 0.145}, "highest_climb_to_pass_the_defect_upwards_and_downwards_eV": {"r²SCAN+rVV10": [0.337, 0.483], "r²SCAN": [0.322, 0.415], "PBEsol": [0.315, 0.479], "LDA": [0.381, 0.602], "HSE06": [0.298, 0.422]}, "agreement": "The methods agree on the sign of the defect's binding energy to the wall, and span 68% of the largest value. The methods agree on the sign of the highest climb to pass the defect, in the harder direction, less the clean wall's barrier, and span 51% of the largest value.", "as_the_wall_passes": {"states": ["defect deep in A", "wall 8.9 Å below the defect", "top of band 1", "wall 3.8 Å below the defect", "top of band 2", "wall 1.2 Å below the defect", "top of band 3", "wall 6.2 Å above the defect", "defect deep in B"], "energies_eV": {"r²SCAN+rVV10": [0.0, 0.019, 0.337, 0.209, 0.212, -0.146, 0.138, -0.03, 0.0], "r²SCAN": [0.0, 0.017, 0.322, 0.188, 0.189, -0.093, 0.14, -0.026, 0.0], "PBEsol": [0.0, 0.015, 0.315, 0.191, 0.191, -0.164, 0.125, -0.032, 0.0], "LDA": [0.0, 0.016, 0.312, 0.214, 0.207, -0.29, 0.09, -0.043, 0.0], "HSE06": [0.0, 0.015, 0.298, 0.165, 0.158, -0.124, 0.119, -0.03, -0.001]}}, "in_r²SCAN+rVV10": {"clean_wall_energy_mJ_per_m2": 368, "single_domain": {"lattice_Å": {"a": 5.251, "b": 5.039, "c": 5.063}, "change_of_polarisation_as_the_wall_passes_by_Berry_phases_µC_per_cm2": 107.8}, "deep_in_A": {"Gd in place of Hf": {"distances_to_the_nearest_counter_ions_Å": [2.18, 2.25, 2.29, 2.31, 2.32, 2.34, 2.38, 3.16], "Bader_charge": 2.2}, "furthest_move_of_a_host_atom": "O, by 0.23 Å"}, "deep_in_B": {"Gd in place of Hf": {"distances_to_the_nearest_counter_ions_Å": [2.18, 2.25, 2.29, 2.31, 2.33, 2.34, 2.38, 3.16], "Bader_charge": 2.2}, "furthest_move_of_a_host_atom": "O, by 0.22 Å"}, "at_the_lowest_of_the_wall's_places": {"Gd in place of Hf": {"distances_to_the_nearest_counter_ions_Å": [2.23, 2.27, 2.27, 2.28, 2.4, 2.42, 2.44, 2.46], "Bader_charge": 2.21}, "furthest_move_of_a_host_atom": "O, by 0.24 Å"}}, "from_the_last_filled_level_to_the_first_empty_one_on_the_k-mesh_deep_in_A_deep_in_B_and_at_the_lowest_place_eV": {"about": "The charged sheet bends the bands across this cell, which can narrow these by 1 eV or more, and in a squat cell its images can widen them. So they're neither the crystal's gap nor a lone defect's level.", "r²SCAN+rVV10": [4.29, 4.29, 4.13], "HSE06": [5.35, 5.35, 5.19], "with_the_walls_and_no_defect": {"r²SCAN+rVV10": 4.5, "HSE06": 5.62}}, "structure_in_r²SCAN+rVV10": {"about": "The atoms within 3.9 Å of the defect at the lowest of the wall's places, in Å from it.", "atoms": ["Gd 0.000 0.000 0.000", "O -1.362 -1.233 1.262", "O -1.352 1.160 -1.405", "O 1.375 -1.182 -1.368", "O 1.246 1.200 1.493", "O 1.276 -1.618 1.229", "O 1.283 1.568 -1.321", "O -1.381 1.471 1.369", "O -1.277 -1.648 -1.305", "Zr 2.440 -0.179 2.488", "Hf -0.070 -2.583 2.460", "Zr 2.517 0.016 -2.537", "Zr -2.500 2.588 -0.027", "Zr -2.562 -0.029 -2.531", "Hf -0.027 2.595 -2.527", "Zr -2.634 -0.187 2.482", "Zr 2.558 2.568 0.036", "Hf -0.068 2.686 2.464", "Hf 0.020 -2.660 -2.512", "Zr -2.505 -2.683 0.036", "O 0.676 -0.820 3.521", "Zr 2.562 -2.663 -0.027"]}, "notes_on_the_results": {"doubts": ["At its lowest place the wall is partway through a step. Holding it there costs more for a larger area, so the binding depends on the defects' spacing."]}, "run_times": ["r²SCAN+rVV10 relaxation of the unit cell in our DFT code, with starts or steps proposed by the learned potential PET-MAD, and its Berry phases (12 atoms): 55 s on 8 vCPUs (AMD EPYC).", "r²SCAN+rVV10 relaxations and elastic bands of a clean wall in our DFT code, with starts or steps proposed by the learned potential PET-MAD (108 atoms): 3,581 s on 8 vCPUs (AMD EPYC).", "r²SCAN+rVV10 single points in our DFT code, with a search for lower electronic states (108 atoms): 784 s on 8 vCPUs (AMD EPYC).", "r²SCAN+rVV10 relaxations and elastic bands of the clean wall in the defect's cell, in our DFT code, with starts or steps proposed by the learned potential PET-MAD (216 atoms): 1,965 s on 32 vCPUs (AMD EPYC).", "r²SCAN+rVV10 relaxations of the defect with the wall at one place, in our DFT code, with starts or steps proposed by the learned potential PET-MAD, 6 runs (216 atoms): 249 to 471 s each on 16 vCPUs (AMD EPYC).", "r²SCAN+rVV10 relaxations in our DFT code, where the defect's forms at the wall's places differed, from each other's, 2 runs (216 atoms): 5 to 3,003 s each on 16 vCPUs (AMD EPYC).", "a search by the learned potential PET-MAD for forms of the defect with one anion moved far, and r²SCAN+rVV10 relaxations in our DFT code of any low ones, 6 runs (216 atoms): 138 to 2,346 s each on 16 vCPUs (AMD EPYC, Intel Xeon).", "r²SCAN+rVV10 elastic bands of one step of the wall, in our DFT code, with starts or steps proposed by the learned potential PET-MAD, 3 runs (216 atoms): 1,376 to 3,290 s each on 16 vCPUs (AMD EPYC).", "r²SCAN+rVV10 single points in our DFT code, with a search for lower electronic states, 2 runs (216 atoms): 1,004 to 5,325 s each on 16 vCPUs (AMD EPYC, Intel Xeon).", "r²SCAN relaxation of the unit cell in our DFT code, with starts or steps proposed by the learned potential PET-MAD, and its Berry phases (12 atoms): 61 s on 8 vCPUs (AMD EPYC).", "r²SCAN single points in our DFT code, with a search for lower electronic states, 2 runs (216 atoms): 987 to 2,537 s each on 16 vCPUs (AMD EPYC).", "PBEsol relaxation of the unit cell in our DFT code, with starts or steps proposed by the learned potential PET-MAD, and its Berry phases (12 atoms): 62 s on 8 vCPUs (AMD EPYC).", "PBEsol single points in our DFT code, with a search for lower electronic states, 2 runs (216 atoms): 329 to 4,570 s each on 16 vCPUs (Intel Xeon).", "LDA relaxation of the unit cell in our DFT code, with starts or steps proposed by the learned potential PET-MAD, and its Berry phases (12 atoms): 55 s on 8 vCPUs (AMD EPYC).", "LDA single points in our DFT code, with a search for lower electronic states, 2 runs (216 atoms): 239 to 1,615 s each on 16 vCPUs (AMD EPYC).", "HSE06 relaxation of the unit cell in our DFT code, with starts or steps proposed by the learned potential PET-MAD (12 atoms): 60 s on 8 vCPUs (AMD EPYC).", "HSE06 single points in our DFT code, with a search for lower electronic states (216 atoms): 147 s on one H200.", "HSE06 single points in our DFT code, with a search for lower electronic states (216 atoms): 272 s on one H100."]}